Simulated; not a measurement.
{"fragment": "CH2CH(C)O", "formula": "C3H3O", "face": "Mo(321)", "about": "Part of a network of reactions for the thermal atomic layer deposition of Mo on itself. The slab was cut from the crystal at rev-vdW-DF2's lattice (a = 3.149 Å), and is 8.2 Å thick, with its lowest 45% of atoms held. It has narrow (110) terraces, between close-packed steps. In rev-vdW-DF2's tests of this slab with Cl, CO and an adatom, a finer k-mesh than the energies' moved an energy of adsorption by up to 0.02 eV (0.9%), a wider cell (where the site was the same) by 0.010 eV (0.5%), and more held layers by 0.007 eV (0.4%), where the percentages are of those energies' mean size.", "method": "Plane-wave PAW DFT. rev-vdW-DF2 made the structures and vibrations, from starts that learned potentials proposed, and r²SCAN+rVV10, optB88-vdW and RPBE are single points on those structures. optB88-vdW is close kin to rev-vdW-DF2, so their agreement shows little, and RPBE has no dispersion, so it binds large fragments too weakly. A star marks what is adsorbed. Each fragment is alone in its cell on a clean face, where a film that grows is crowded and rough. Energies are electronic, with no zero-point energy unless they say so. The slab is Mo66, with its lowest 30 atoms held, in a cell of 1.11 nm² by 25 Å, with a dipole correction. Its k-mesh is 2×2 shifted for structures and 3×3 for energies, which are extrapolated from a Gaussian smearing of 0.2 eV. Each energy had a search for lower electronic states. rev-vdW-DF2's also tested for a magnet, and the other methods have spin only where it found one. Free molecules and solids were relaxed in rev-vdW-DF2 too, in cells and meshes of their own, and each method has one cutoff for them and the slab. Atoms count as bonded within 1.22 times the sum of their covalent radii plus 0.1 Å, and hollows of different stacking aren't told apart. Wavenumbers are with the slab held still, so by the reduced mass the stretch of a bond to one of its atoms is too low, by up to about half where that atom is much the lighter.", "search": "The learned potential PET-MAD relaxed 112 starts, which were made by docking it at random sites. It then tried 64 changes to the lowest. Another learned potential relaxed 144 more starts. DFT relaxed 5 of the proposed structures.", "known_errors": ["Against 9 binding energies of H, O and small molecules on Ru, Rh and Ir, derived from measurements, the mean absolute error was 0.33 eV (29% of the mean size) in rev-vdW-DF2, 0.49 (43%) in r²SCAN+rVV10, 0.33 (29%) in optB88-vdW and 0.29 (25%) in RPBE. In rev-vdW-DF2, all of them were too strong. RPBE's error is mostly that of NH₃ and two alkanes, which it binds too weakly or not at all. In rev-vdW-DF2, 7 differences between them of over 0.2 eV (0.61 on average) were 25% off, and 100% had the right sign. So rev-vdW-DF2 missed our pass mark (0.2 eV and 25%, with differences under 50% off and 85% right in sign). Trends between faces are barely tested. No measured case had a halogen, a precursor or a large ligand, or was on Mo or a compound.", "A random 75 early fragments were searched again, about three times as hard and from another seed. In rev-vdW-DF2 that found a state over 0.1 eV lower (3% of a mean formation energy) in 6 of them, by at most 0.8 eV. The larger ones among them had had about 50 to 65 starts on PET-MAD, where later ones have 112."], "first_starts_that_became_something_else_on_PET-MAD": {"CH2C(C)O* + H*": 23, "CH2CHC* + O*": 11, "cyclo[CCH(O)CH2]*": 6, "CCH2CHO*": 3, "others": 9}, "formation_energy_eV": {"reaction": "3 CH4(g) + H2O(g) → CH2CH(C)O* + 5.5 H2(g)", "rev-vdW-DF2": 1.49, "r²SCAN+rVV10": 1.66, "optB88-vdW": 1.53, "RPBE": 2.95, "range": "1.46 eV, 77% of their mean size (0.17 eV without RPBE)", "signs": "agree"}, "in_rev-vdW-DF2": {"bonded": "C to 4 Mo; C to 1 Mo; C to 2 Mo; O to 2 Mo", "bonds_to_the_slab_Å": {"C1–Mo(s)": [2.12, 2.14, 2.29, 2.51], "C2–Mo(s)": [2.37], "C4–Mo(s)": [2.26, 2.56], "O7–Mo(s)": [2.05, 2.13]}, "own_bonds_Å": {"C1–C2": 1.52, "C2–H3": 1.1, "C2–C4": 1.56, "C4–H5": 1.1, "C4–H6": 1.11, "C2–O7": 1.53}, "bader_charge_e": -1.9, "bader_charges_e": {"C1": -0.91, "C2": 0.32, "H3": 0.06, "C4": -0.4, "H5": 0.02, "H6": 0.02, "O7": -1.01}, "work_function_eV": {"clean": 4.45, "with_it": 4.35}, "d_band_centre_of_the_bonded_atoms_when_clean_eV": -0.19, "largest_move_of_a_slab_atom_Å": 0.16, "wavenumbers_cm-1": "173 202 247 312 353 395 438 528 534 617 653 857 928 981 1053 1152 1172 1348 2905 2915 2999", "poses_and_their_eV_above_it_on_the_structures_mesh": [["C to 4 Mo; C to 1 Mo; C to 2 Mo; O to 2 Mo", 0.0], ["C to 4 Mo; C to 1 Mo; C to 2 Mo; H to 1 Mo; O to 2 Mo", 0.18], ["C to 4 Mo; C to 1 Mo; O to 2 Mo", 0.25], ["C to 3 Mo (×2); H to 1 Mo; O to 2 Mo", 0.39], ["C to 3 Mo; C to 2 Mo; O to 2 Mo", 0.47]], "structure_Å": "C1 0.00 0.00 0.17; C2 -0.37 -0.55 1.53; H3 -0.17 0.13 2.38; C4 0.20 -2.00 1.72; H5 -0.13 -2.40 2.69; H6 1.30 -1.96 1.66; O7 -1.89 -0.76 1.55; Mo(s) 0.74 -1.37 -1.52; Mo(s) -1.31 0.53 -1.45; Mo(s) 1.64 1.04 -0.67; Mo(s) -1.30 -2.14 0.04; Mo(s) 0.67 -3.90 0.08; Mo(s) -3.30 -0.25 0.15"}, "run_times": ["a search for a fragment's poses with the learned potential PET-MAD (73 atoms): 369 s on 16 vCPUs (AMD EPYC).", "relaxations with a learned potential, and not DFT (73 atoms): 21 s on one shared H100.", "rev-vdW-DF2 relaxation of a slab, 6 runs (66 to 73 atoms): 29 to 245 s each on 16 vCPUs (AMD EPYC, Intel Xeon).", "rev-vdW-DF2 single point on a slab, with a search for lower electronic states, 3 runs (66 to 73 atoms): 16 to 728 s each on 16 vCPUs (AMD EPYC, Intel Xeon).", "r²SCAN+rVV10 single point on a slab, with a search for lower electronic states, 2 runs (66 to 73 atoms): 117 to 262 s each on 16 vCPUs (AMD EPYC).", "optB88-vdW single point on a slab, with a search for lower electronic states, 2 runs (66 to 73 atoms): 36 to 115 s each on 16 vCPUs (AMD EPYC).", "RPBE single point on a slab, with a search for lower electronic states, 2 runs (66 to 73 atoms): 34 to 97 s each on 16 vCPUs (AMD EPYC, Intel Xeon).", "rev-vdW-DF2 force constants of an adsorbate by finite differences in the DFT code, 2 runs (73 atoms): 795 to 1,419 s each on 16 vCPUs (Intel Xeon)."]}